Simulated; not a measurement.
{"formula": "NbPd6Au", "space_group": "P4/mmm", "property": "surface energy and work function", "of": {"face": "(0 0 1)", "terminations": ["PdAu, with 2 Pd at 2.07 Å beneath it as cut", "2 Pd, with NbPd at 1.90 Å beneath it as cut"]}, "method": {"name": "r²SCAN on a slab", "program": "dft", "known_error": "In our r²SCAN tests, work functions were 0.2 eV too low on average and up to 0.7 (37 faces of 16 crystals), and five elements' mean surface energies within 21% of measurement; compounds' are untested."}, "notes": ["The surface stress is rough: in our test on one face of a metal, it went from 0.8 to 1.9 N/m with the mesh and the thickness.", "The cut breaks 25.7 Pd–Au (2.86 Å) and 25.7 Pd–Pd (2.86 Å) bonds per nm², for the two new faces together.", "The slab's two sides differ, so its energy and stress are their means, and any pair of numbers is in the order of the terminations.", "The slab is bare and stoichiometric. A learned potential (PET-OMat) chose its cut and starting positions, from which r²SCAN relaxed it, with its middle held. A reconstruction may have been missed, and no other thickness was tried.", "The values leave out spin–orbit coupling."], "values": {"mean_surface_energy_J_per_m2": 1.42, "work_function_eV": [5.31, 4.51], "mean_tensile_surface_stress_averaged_over_directions_N_per_m": 1.4, "outer_atoms_move_out_from_slab_middle_A": [{"Pd": -0.07, "Au": 0.01}, {"Pd": -0.04}]}, "structure": {"cell": {"a": 3.944, "c": 7.938}, "sites": [["Nb", "1a", 0, 0, 0], ["Pd", "1c", 0.5, 0.5, 0], ["Pd", "1d", 0.5, 0.5, 0.5], ["Pd", "4i", 0, 0.5, 0.2391], ["Au", "1b", 0, 0, 0.5]], "relaxed_in": "r²SCAN", "starting_structure": "a calculated one from the Alexandria database", "slab": {"atoms": 16, "thickness_A": 15.9, "surface_cell": {"a": 3.94, "b": 3.94, "gamma": 90.0}}}, "ground_state": {"method": "r²SCAN", "program": "dft", "energy_above_hull_meV_per_atom": 0, "magnetic_order": "none"}, "run_times": {"this_property": ["The learned potential PET-OMat, first guess at the structure, which DFT may not use (8 atoms): 13 s on 4 vCPUs (Intel Xeon).", "The learned potential PET-OMat, screening and relaxations of candidate slabs, 3 runs (at most 112 atoms): from 15 s (1 face) to 2.7 min (13 faces) on 16 vCPUs, summing to 3.6 min.", "r²SCAN relaxation in a fixed cell, 4 runs (cell with vacuum): from 30 s (24 atoms, 50 k-points, 4 steps) to 3.4 min (48 atoms, 25 k-points, 4 steps) on 16 vCPUs (Intel Xeon), summing to 5.8 min.", "r²SCAN single point, 4 runs: from 19 s (8 atoms, 1,764 k-points) to 95 s (16 atoms, 196 k-points, cell with vacuum) on 4 vCPUs (Intel Xeon), summing to 3.3 min.", "r²SCAN single point, 4 runs: from 22 s (16 atoms, 931 k-points) to 2.0 min (48 atoms, 49 k-points, cell with vacuum) on 16 vCPUs, summing to 4.8 min.", "Together these used 4.0 vCPU-hours.", "These runs were for 4 cuts of its faces together."]}}